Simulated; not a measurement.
{"formula": "Mg5Ag6Ga", "space_group": "Immm", "property": "electric field gradients and quadrupole couplings", "method": {"name": "r²SCAN", "program": "dft", "known_error": "In our tests on 74 crystals, 83 quadrupole couplings of various elements lay typically 10% from the measured ones, and within 25% four times in five, though small ones can be far off."}, "caution": "Some of these results are doubtful; see the notes after them.", "values": {"sites": null}, "structure": {"cell": {"a": 4.61, "b": 6.666, "c": 13.811}, "sites": [["Mg", "2a", 0, 0, 0], ["Mg", "4i", 0, 0, 0.328], ["Mg", "4j", 0.5, 0, 0.1649], ["Ag", "4h", 0, 0.2377, 0.5], ["Ag", "8l", 0, 0.2566, 0.1629], ["Ga", "2d", 0.5, 0, 0.5]], "relaxed_in": "r²SCAN", "starting_structure": "a calculated one from the Alexandria database"}, "ground_state": {"method": "r²SCAN", "program": "dft", "energy_above_hull_meV_per_atom": 3, "magnetic_order": "none"}, "notes_on_the_results": {"notes": ["The gradients are for atoms at rest. Vzz is the tensor's principal value of largest size, in 10²¹ V/m², and η its asymmetry. C_Q is the size of eQVzz/h, for ⁶⁹Ga, which has spin 3/2 and Q = +171 mb (Stone, IAEA, INDC(NDS)-0833, 2021). A site's number counts its element's sites in the structure's order. None is given as a value, since a gradient at Ga didn't settle.", "The gradient at Ga didn't settle, since its Vzz of about −0.93 changes by 0.25 on a coarser mesh of k-points.", "Vzz at other sites: Mg1 +0.55 (with η = 0.81, so of unsure sign), Mg2 −0.27 (with η = 0.84, so of unsure sign), Mg3 +0.07, Ag1 −1.42, Ag2 −0.72. Vzz at Mg3 and Ag2 is unsure, since it changes much with the k-points.", "At another element's site that isn't called unsure, a coarser mesh of k-points may change the gradient by up to a quarter, or by 0.04 × 10²¹ V/m² where it is small."]}, "run_times": {"this_property": ["r²SCAN single point with electric field gradients, 2 runs (12 atoms): 9 s (432 k-points) and 16 s (960 k-points) on 16 vCPUs (AMD EPYC)."]}}